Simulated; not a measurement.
{"material": "amorphous SiO₂/largely crystalline HfO₂ with an oxide layer of 75% Nd and 25% Sr", "family": "dipole layers between amorphous silica and largely crystalline hafnia", "design": {"dopant": "Nd", "codopant": "Sr", "share": 25}, "added_cations_1e14_per_cm2": {"Nd": 5.44, "Sr": 1.81}, "method": "Learned potentials made this structure. NEP89 quenched the two films, and PET-MAD relaxed them, and then, with every mass set to 25 u, melted the middle of the stack at 5000 K, held it at 3200 K for 4.5 ps, cooled it to 1400 K in 9 ps and then to 100 K, and relaxed it. r²SCAN in our DFT code at 500 eV (PAW, Γ point, dipole correction) then relaxed it for up to 12 steps, towards 0.12 eV/Å. Atoms tagged 0 stayed where the potentials put them, and those tagged 2 moved as one body. The undoped stacks' and crystalline oxides' values were calculated beforehand in our DFT code, with the same PAW files. A threshold shift is the vacuum step of a blank, which is the same stack with a layer of HfO₂, less this stack's. The learned potential is poor for open 4f shells, so it melted La in place of Nd, and only the DFT relaxation tells the two apart. There Nd is trivalent, with its 4f electrons held in the core, so their levels are left out of the gap.", "check_against_measurements": "This method missed its check: for six elements, differences between mean shifts were 0.32 V off, where 0.25 was allowed and predicting no change gives 0.44. That supports a large change's direction, and not its size. The other quantities are unchecked. No measured shift was compared for Nd. Measured with Sr alone, in other stacks: the most negative of five caps of unknown dose (Kirsch et al., Applied Physics Letters, 2008), whose shifts were 0.25 to 0.6 V in size (Sivasubramani et al., VLSI Symposium 2007).", "limits": "There is no silicon channel, gate metal or fixed charge, and the layer was put at the interface by hand. The potentials have no explicit long-range electrostatics. PET-MAD's energies favour large dipoles more than r²SCAN's do, so it probably exaggerates differences between layers. The slab's free faces can set its gap. The melt's height is fixed by an assumed volume for each oxide, which the added thickness mostly repeats.", "note": "This is one small glass. Its step scatters from glass to glass by 0.6 to 1.2 V, depending on the layer, so only the mean of many is a prediction. A state's shares are as our DFT code divides it among the atoms, and another division would give other shares.", "caution": "Some of these results are doubtful; see the notes after them.", "zero_of_the_shifts": "The blank only adds HfO₂ to HfO₂, which should shift nothing, yet its vacuum step lies 0.26 ± 0.05 V from that of the stack with no layer, for an unknown cause. So the zero of these shifts is unsure by about that much, and those from the blank were mostly more negative than the measured ones.", "threshold_shift_of_all_cells_V": {"mean": -0.916, "standard_error": 0.079, "cells": 127, "mean_from_the_stack_with_no_layer": -0.652}, "r2SCAN": {"vacuum_step_hafnia_less_silica_eV": -0.17, "slab_gap_eV": 4.14, "highest_filled_state_shares": {"O": 0.95, "Si": 0.0, "Hf": 0.05, "Nd": 0.0, "Sr": 0.0}, "lowest_empty_state_shares": {"O": 0.68, "Si": 0.19, "Hf": 0.04, "Nd": 0.06, "Sr": 0.03}, "threshold_shift_V": -1.199, "largest_force_left_eV_per_angstrom": 0.072, "dopants": {"Nd": {"effective_coordination_number": 5.9, "oxygen_bond_angstrom": 2.44, "share_of_its_oxygens_on_Si": 0.4, "share_of_its_oxygens_on_Hf": 0.6}, "Sr": {"effective_coordination_number": 5.34, "oxygen_bond_angstrom": 2.53, "share_of_its_oxygens_on_Si": 0.5, "share_of_its_oxygens_on_Hf": 0.67}}, "Si_O_Si_bridges": 41, "oxygens_on_one_Si": 14, "O_O_bonds": 0}, "structure_from_the_learned_potentials": {"cell_angstrom": [10.5, 10.5, 29.0], "elements": "O O Si O O O O Si Si O O Si O O O Si O O Si Si Si O O Si O O O Si O O Si Si O O O O O Si Si O O O Si Si O O Si O O Si O O O O O O O O O Si O Si Si O O O O Si Si O O Si Hf O O O Hf Hf O O O Hf O Hf O Hf Hf O O Hf Hf O O O O Hf O O O O Hf Hf O Hf Hf O O O O O O O O O Hf Hf Hf Hf O O O O O Hf O O Hf O O O O Hf O O O Hf Hf O O O Hf O O O Nd O O Nd O O Sr O O O Nd Nd Nd O O O O Nd Sr", "tags": "1000101110101100011011011111001100111011010100010001010111100101000010001122121211112122222221222112121221121122111212221221111111121222112212211111111111111111111", "positions_angstrom": [[10.207, 3.418, 10.25], [0.514, 7.755, 7.862], [7.578, 5.099, 5.9], [5.448, 2.96, 7.254], [10.038, 0.864, 11.306], [6.96, 9.418, 5.683], [0.948, 9.864, 12.81], [10.162, 4.855, 11.012], [2.463, 0.676, 9.22], [1.35, 4.02, 5.316], [1.485, 1.911, 12.756], [0.034, 3.964, 6.3], [1.072, 1.51, 9.285], [5.47, 9.247, 13.084], [3.249, 5.728, 5.546], [6.077, 6.374, 8.154], [7.47, 6.648, 5.326], [10.016, 6.075, 9.799], [9.976, 1.829, 9.947], [3.808, 7.034, 6.31], [5.069, 3.109, 11.157], [5.968, 1.869, 11.541], [5.039, 7.69, 5.481], [2.908, 1.393, 12.118], [1.252, 5.099, 11.536], [8.198, 1.907, 9.98], [3.615, 2.857, 11.911], [5.407, 5.954, 11.13], [6.71, 7.757, 7.587], [0.316, 5.029, 7.492], [7.776, 0.511, 9.227], [4.582, 10.11, 14.178], [4.504, 6.445, 7.684], [2.979, 3.756, 7.387], [9.08, 5.039, 12.16], [7.986, 8.877, 12.874], [0.615, 7.966, 14.566], [4.164, 3.02, 8.211], [0.008, 8.726, 15.87], [9.627, 1.121, 13.886], [4.05, 3.232, 5.063], [2.009, 6.172, 9.243], [5.555, 2.891, 5.648], [0.26, 0.802, 12.804], [9.461, 0.794, 8.494], [3.743, 1.508, 8.62], [9.966, 0.881, 6.964], [2.853, 0.462, 10.798], [0.534, 10.145, 6.652], [2.902, 4.169, 5.796], [2.411, 9.718, 8.391], [6.13, 6.16, 9.719], [6.595, 4.036, 5.136], [5.732, 4.486, 11.798], [0.008, 2.388, 6.688], [7.873, 9.754, 10.151], [4.896, 4.35, 14.858], [3.811, 6.083, 11.09], [1.724, 7.655, 11.519], [0.559, 6.25, 8.502], [9.084, 4.483, 5.734], [6.626, 8.092, 13.137], [1.488, 8.949, 7.306], [4.679, 3.616, 9.643], [8.576, 0.774, 6.154], [6.12, 1.372, 5.473], [6.996, 5.216, 7.435], [7.029, 0.372, 6.409], [2.219, 6.262, 10.863], [2.605, 8.134, 6.42], [6.599, 0.377, 8.033], [6.583, 7.89, 5.962], [4.027, 0.232, 19.744], [8.209, 0.173, 18.027], [6.47, 5.566, 23.929], [1.551, 0.318, 22.123], [6.899, 4.909, 18.546], [2.662, 9.065, 22.405], [2.125, 5.497, 16.072], [9.328, 3.816, 21.924], [8.914, 8.882, 15.744], [0.31, 5.523, 16.839], [0.74, 10.057, 16.485], [3.858, 3.988, 19.758], [4.028, 2.068, 23.893], [2.16, 8.25, 13.462], [0.076, 0.315, 23.51], [4.081, 0.319, 21.929], [9.277, 2.068, 23.884], [2.665, 2.068, 22.414], [7.912, 5.565, 22.401], [9.275, 5.571, 23.88], [6.472, 9.061, 23.929], [0.111, 1.472, 18.636], [1.219, 2.066, 23.937], [5.327, 0.312, 23.514], [4.079, 3.815, 21.93], [8.294, 1.934, 20.343], [2.712, 9.106, 20.21], [6.798, 3.813, 22.122], [7.713, 7.333, 16.271], [5.325, 7.313, 23.507], [3.139, 6.575, 13.844], [5.326, 3.814, 23.515], [7.914, 2.065, 22.406], [5.189, 5.827, 19.395], [0.467, 7.68, 17.06], [1.548, 3.816, 22.123], [7.956, 7.462, 18.271], [5.462, 0.553, 18.398], [9.326, 7.315, 21.918], [6.798, 0.314, 22.119], [10.412, 5.887, 18.787], [9.126, 5.87, 15.759], [1.601, 9.09, 18.231], [0.073, 3.816, 23.512], [6.674, 9.409, 18.49], [2.662, 5.568, 22.407], [1.218, 5.568, 23.931], [9.33, 0.32, 21.922], [2.795, 5.654, 20.337], [4.076, 7.313, 21.923], [6.471, 2.062, 23.933], [9.279, 0.353, 19.736], [5.254, 8.916, 19.842], [3.294, 2.06, 20.31], [1.79, 2.161, 17.49], [6.614, 7.178, 14.489], [8.172, 3.559, 17.831], [7.417, 2.659, 14.836], [6.049, 8.462, 16.846], [0.073, 7.315, 23.504], [8.069, 5.585, 20.197], [1.545, 7.316, 22.112], [4.028, 9.064, 23.879], [7.912, 9.064, 22.399], [9.282, 7.288, 19.743], [5.394, 3.491, 18.54], [6.796, 7.315, 22.112], [1.22, 9.062, 23.929], [3.961, 7.321, 19.81], [9.277, 9.066, 23.874], [4.027, 5.568, 23.884], [6.492, 5.665, 16.735], [4.269, 6.796, 15.993], [0.336, 3.377, 16.605], [8.049, 9.128, 20.24], [2.742, 4.183, 14.26], [5.662, 0.514, 14.921], [3.106, 7.725, 18.0], [9.986, 3.673, 19.69], [3.647, 0.552, 13.249], [3.068, 2.389, 15.966], [3.552, 9.055, 14.841], [7.403, 0.787, 12.97], [9.035, 1.833, 16.478], [7.348, 4.735, 14.013], [6.216, 6.969, 12.058], [2.328, 3.7, 18.513], [0.033, 8.982, 19.467], [2.66, 0.356, 18.209], [5.349, 2.441, 16.36], [9.669, 8.52, 11.201]]}, "structure_after_r2SCAN": {"cell_angstrom": [10.5, 10.5, 29.0], "elements": "O O Si O O O O Si Si O O Si O O O Si O O Si Si Si O O Si O O O Si O O Si Si O O O O O Si Si O O O Si Si O O Si O O Si O O O O O O O O O Si O Si Si O O O O Si Si O O Si Hf O O O Hf Hf O O O Hf O Hf O Hf Hf O O Hf Hf O O O O Hf O O O O Hf Hf O Hf Hf O O O O O O O O O Hf Hf Hf Hf O O O O O Hf O O Hf O O O O Hf O O O Hf Hf O O O Hf O O O Nd O O Nd O O Sr O O O Nd Nd Nd O O O O Nd Sr", "tags": "1000101110101100011011011111001100111011010100010001010111100101000010001122121211112122222221222112121221121122111212221221111111121222112212211111111111111111111", "positions_angstrom": [[10.23, 3.45, 10.188], [0.514, 7.755, 7.862], [7.578, 5.099, 5.9], [5.448, 2.96, 7.254], [10.024, 0.906, 11.263], [6.96, 9.418, 5.683], [0.946, 9.924, 12.748], [10.162, 4.864, 10.995], [2.461, 0.684, 9.213], [1.35, 4.02, 5.316], [1.468, 1.984, 12.695], [0.034, 3.964, 6.3], [1.072, 1.516, 9.245], [5.412, 9.326, 12.914], [3.249, 5.728, 5.546], [6.077, 6.374, 8.154], [7.47, 6.648, 5.326], [10.023, 6.094, 9.795], [9.968, 1.861, 9.911], [3.808, 7.034, 6.31], [5.105, 3.124, 11.156], [5.993, 1.873, 11.505], [5.039, 7.69, 5.481], [2.897, 1.428, 12.106], [1.258, 5.133, 11.516], [8.194, 1.959, 9.92], [3.651, 2.877, 11.922], [5.41, 5.944, 11.073], [6.71, 7.757, 7.587], [0.316, 5.029, 7.492], [7.78, 0.536, 9.22], [4.573, 10.112, 14.096], [4.504, 6.445, 7.684], [2.979, 3.756, 7.387], [9.074, 5.017, 12.137], [7.934, 8.976, 12.774], [0.605, 7.898, 14.268], [4.164, 3.02, 8.211], [0.014, 8.75, 15.535], [9.608, 1.181, 13.82], [4.05, 3.232, 5.063], [2.021, 6.14, 9.187], [5.555, 2.891, 5.648], [0.251, 0.859, 12.747], [9.461, 0.794, 8.494], [3.743, 1.508, 8.62], [9.966, 0.881, 6.964], [2.856, 0.492, 10.79], [0.534, 10.145, 6.652], [2.902, 4.169, 5.796], [2.411, 9.718, 8.391], [6.164, 6.026, 9.672], [6.595, 4.036, 5.136], [5.768, 4.512, 11.796], [0.008, 2.388, 6.688], [7.9, 9.764, 10.109], [4.924, 4.414, 14.692], [3.817, 6.013, 11.0], [1.789, 7.706, 11.368], [0.559, 6.25, 8.502], [9.084, 4.483, 5.734], [6.572, 8.177, 12.943], [1.488, 8.949, 7.306], [4.686, 3.604, 9.642], [8.576, 0.774, 6.154], [6.12, 1.372, 5.473], [6.996, 5.216, 7.435], [7.029, 0.372, 6.409], [2.238, 6.261, 10.801], [2.605, 8.134, 6.42], [6.599, 0.377, 8.033], [6.583, 7.89, 5.962], [4.011, 0.285, 19.384], [8.193, 0.234, 17.666], [6.469, 5.618, 23.56], [1.55, 0.37, 21.754], [6.915, 4.943, 18.205], [2.661, 9.116, 22.036], [2.142, 5.55, 15.808], [9.327, 3.868, 21.555], [8.927, 8.944, 15.409], [0.31, 5.567, 16.499], [0.788, 10.073, 16.094], [3.851, 4.038, 19.4], [4.027, 2.12, 23.524], [2.224, 8.28, 13.304], [0.075, 0.366, 23.141], [4.08, 0.37, 21.56], [9.276, 2.119, 23.515], [2.664, 2.119, 22.045], [7.911, 5.617, 22.032], [9.274, 5.622, 23.511], [6.47, 9.112, 23.56], [0.089, 1.507, 18.25], [1.218, 2.118, 23.568], [5.326, 0.364, 23.145], [4.077, 3.866, 21.561], [8.294, 1.985, 19.969], [2.703, 9.15, 19.836], [6.796, 3.865, 21.753], [7.735, 7.413, 15.964], [5.324, 7.364, 23.138], [3.186, 6.605, 13.627], [5.325, 3.865, 23.146], [7.913, 2.116, 22.038], [5.16, 5.906, 18.907], [0.428, 7.719, 16.748], [1.547, 3.867, 21.755], [7.972, 7.535, 17.934], [5.44, 0.618, 18.037], [9.325, 7.366, 21.549], [6.797, 0.366, 21.751], [10.413, 5.923, 18.445], [9.106, 5.906, 15.409], [1.615, 9.125, 17.877], [0.072, 3.867, 23.144], [6.659, 9.473, 18.151], [2.661, 5.619, 22.038], [1.217, 5.62, 23.562], [9.329, 0.371, 21.553], [2.812, 5.708, 19.972], [4.075, 7.365, 21.554], [6.47, 2.114, 23.564], [9.267, 0.397, 19.375], [5.244, 8.98, 19.493], [3.291, 2.11, 19.945], [1.79, 2.207, 17.137], [6.544, 7.196, 14.241], [8.176, 3.612, 17.469], [7.365, 2.619, 14.663], [6.044, 8.485, 16.536], [0.072, 7.367, 23.136], [8.068, 5.637, 19.832], [1.544, 7.368, 21.744], [4.027, 9.115, 23.51], [7.911, 9.116, 22.03], [9.302, 7.35, 19.391], [5.412, 3.526, 18.214], [6.795, 7.366, 21.743], [1.219, 9.114, 23.56], [3.958, 7.373, 19.443], [9.276, 9.118, 23.506], [4.025, 5.62, 23.516], [6.562, 5.69, 16.374], [4.331, 6.778, 15.752], [0.344, 3.417, 16.239], [8.044, 9.187, 19.874], [2.786, 4.226, 14.061], [5.689, 0.497, 14.807], [3.11, 7.765, 17.629], [9.994, 3.713, 19.342], [3.573, 0.566, 13.256], [3.099, 2.431, 15.655], [3.597, 9.01, 14.757], [7.362, 0.831, 12.991], [9.071, 1.863, 16.198], [7.32, 4.78, 13.997], [6.164, 7.128, 11.806], [2.315, 3.729, 18.182], [0.04, 9.032, 19.12], [2.642, 0.405, 17.858], [5.364, 2.467, 16.11], [9.689, 8.565, 11.197]]}, "notes_on_the_results": {"known_limit": "Where our DFT code holds a lanthanide's 4f shell in the core, it uses pslibrary's PAW files with an added f projector. That projector was set by agreement with VASP, so a repeat in VASP isn't wholly independent. "}, "run_times": ["melt and quench of 2 cells with the learned potential PET-MAD, 64 runs (163 atoms): 2,033 to 6,012 s each on 4 vCPUs (AMD EPYC, Intel Xeon).", "r²SCAN relaxation in our DFT code, 127 runs (163 atoms): 137 to 803 s each on 16 vCPUs (AMD EPYC, Intel Xeon).", "HSE06 single point in our DFT code, 4 runs (163 atoms): 498 to 912 s each on 16 vCPUs (AMD EPYC, Intel Xeon)."]}